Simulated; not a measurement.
{"formula": "Ta2Te", "space_group": "P4/nmm", "property": "pair of antisites", "of": {"defect": "Ta and Te on each other's sites", "charge": 0}, "method": {"name": "r²SCAN+rVV10 supercell, relaxed in a fixed cell", "program": "dft", "known_error": "It wasn't checked against measurement; in our tests larger cells changed it by up to 0.52 eV, and may change it by more where the two atoms aren't neighbours or leave their sites."}, "notes": ["Two nearby atoms of unlike elements, from among Ta and Te, were exchanged in a supercell of 48 atoms that repeats every 9.8 Å, and all atoms were relaxed in the fixed cell.", "An element's sites are numbered in the order in which the structure lists them.", "The values leave out spin–orbit coupling."], "values": {"energy_to_exchange_two_nearby_atoms_eV": 3.69}, "structure": {"origin_choice": 2, "cell": {"a": 3.447, "c": 10.876}, "sites": [["Ta", "2c", 0.25, 0.25, 0.0704], ["Ta", "2c", 0.25, 0.25, 0.7891], ["Te", "2c", 0.25, 0.25, 0.3513]], "relaxed_in": "r²SCAN+rVV10", "starting_structure": "a calculated one, made by putting other elements into a structure from the Materials Project or the Crystallography Open Database and relaxing it with the learned potential PET-OMat"}, "ground_state": {"method": "r²SCAN+rVV10", "program": "dft", "energy_above_hull_meV_per_atom": 2, "magnetic_order": "none"}, "notes_on_the_results": {"notes": ["The cheapest pair is Ta2–Te (2.88 Å), whose exchange takes 3.69 eV.", "The mean distance to the atoms that were nearest to each site goes from 2.90 to 2.96 Å with Te on Ta2's site (6 Ta and 3 Te, which end at 2.70 to 3.34 Å) and from 2.91 to 2.85 Å with Ta on Te's site (4 Ta and 1 Te, which end at 2.71 to 3.05 Å). Those atoms are each site's nearest before the swap, and needn't be so afterwards.", "A learned potential (PET-OMat) gave DFT its first guesses, and found no other low minimum by pushing the atoms around this pair, leaving aside any in which it goes back. Also relaxed: Ta1–Te (3.05 Å), 0.19 eV higher. That comparison is only on the relaxation's coarser k-points."]}, "run_times": {"this_property": ["The learned potential PET-OMat, relaxations of a supercell with an antisite pair (48 atoms, 2 defect positions): 20 s on 16 vCPUs (Intel Xeon).", "r²SCAN+rVV10 relaxation in a fixed cell, 2 runs (48 atoms, 3×3×3 k-mesh): 42 s (5 steps) and 3.4 min (7 steps) on 16 vCPUs (AMD EPYC).", "r²SCAN+rVV10 relaxation in a fixed cell (48 atoms, 3×3×3 k-mesh, 6 steps): 2.1 min on 4 vCPUs (Intel Xeon 6975P-C).", "r²SCAN+rVV10 single point, 6 runs: from 6 s (6 atoms, 216 k-points) to 6.2 min (48 atoms, 3×3×3 k-mesh, spin-polarised) on 4 vCPUs, summing to 15 min.", "r²SCAN+rVV10 single point (48 atoms, 150 k-points): 3.0 min on 16 vCPUs (Intel Xeon).", "Together these used 3.1 vCPU-hours.", "Its runs, timed or not, include those on the perfect crystal."]}}